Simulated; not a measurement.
{"formula": "Rb4YNp3O12", "space_group": "Im-3m", "property": "effective masses", "method": {"name": "r²SCAN without spin–orbit coupling or phonons, as the bare bands' conductivity masses, averaged over each edge's carriers at 300 K", "program": "The DFT code and BoltzTraP2 26.3.1"}, "notes": ["The distance to the next band is the least at one k-point, among the states within 0.1 eV of the edge.", "The masses are averaged over magnetic domains.", "A density-of-states mass is that of one band with both spins which would hold as many carriers.", "The moments are held in their order, which a real crystal may have lost at 300 K. Another order, even of nearly the same energy, can halve or double a heavy mass.", "The calculated cell is nearly 4 copies of a smaller one. That folds the bands, so the next band can be the same one, brought from another wavevector.", "In reality an actinide's 5f bands are much changed by spin–orbit coupling and by correlation, which are left out, so the figures for any edge that is made of them are only a rough guide.", "The remaining notes are on the crystal's structure and ground state.", "A partly filled 5f shell has several states in r²SCAN, and a calculation can end in one that is up to 0.1 eV per atom above the lowest, with another gap and another ranking of the magnetic orders.", "The ground state's moments on neptunium are the spins alone, without the orbital moments that spin–orbit coupling brings. The real moments on neptunium, and their order, may be quite different, or they may vanish.", "r²SCAN puts the filled 5f levels of neptunium too high and the empty ones too low, so the real gap may be much wider than r²SCAN's, as it was by 1.5 to 2 eV in our tests of three dioxides.", "The ground state's two gaps alone don't show whether spin–orbit coupling has inverted the bands.", "With spin–orbit coupling a gap in r²SCAN is usually too narrow, unless the bands are inverted, so it needn't be nearer the real one than the gap without.", "r²SCAN can choose the wrong magnetic order, or give one to a crystal that really has none."], "caution": "Some of these results are doubtful; see the notes after them.", "structure": {"cell": {"a": 8.599}, "sites": [["Rb", "8c", 0.25, 0.25, 0.25], ["Y", "2a", 0, 0, 0], ["Np", "6b", 0, 0.5, 0.5], ["O", "12d", 0.25, 0, 0.5], ["O", "12e", 0.2667, 0, 0]], "relaxed_in": "r²SCAN", "starting_structure": "a calculated one from the Alexandria database"}, "values": {"electron_mass_mₑ": 2.7, "electron_density_of_states_mass_mₑ": 1.7, "effective_density_of_conduction_states_at_300_K_per_cm3": 5.6e+19, "distance_to_the_next_conduction_band_of_its_spin_eV": 0.01, "distance_to_the_conduction_bottom_of_the_other_spin_eV": 0.25, "hole_mass_mₑ": 11, "hole_density_of_states_mass_mₑ": 6.9, "effective_density_of_valence_states_at_300_K_per_cm3": 4.6e+20, "distance_to_the_next_valence_band_of_its_spin_eV": 0.42, "distance_to_the_valence_top_of_the_other_spin_eV": 1.26}, "ground_state": {"method": "r²SCAN", "program": "dft", "energy_above_hull_meV_per_atom": 20, "magnetic_order": "ferrimagnetic", "kind_of_order_is_decided_in_this_method": false}, "notes_on_the_results": {"notes": ["Spin–orbit coupling, which is left out, takes much of r²SCAN's gap, so the real masses may be far from these, and even several times lighter.", "The gap of these bands, 0.44 eV, is well under HSE06's, 2.77, so their edges may be other states than the real ones, or have other shapes.", "The remaining notes are on the crystal's structure and ground state.", "The magnetic order is undecided, since the lowest states are too close to rank with confidence.", "The gap depends on the order: in r²SCAN and on the same k-points, another state, with opposed spins and no net moment, has a gap that is 0.16 eV wider.", "A distortion to a lower symmetry shifts atoms by up to 0.08 Å, which is averaged out in the structure that is given."], "on_the_method": {"known_error": "We have no test on magnets or on bands as narrow as its holes', whose masses depend strongly on the functional, and whose real carriers often hop as small polarons."}}, "run_times": {"this_property": ["r²SCAN single point with band energies, 4 runs (20 atoms, 108 k-points, spin-polarised): from 2.0 min (bands at 55 k-points) to 5.2 min (bands at 320 k-points) on 16 vCPUs (Intel Xeon), summing to 16 min.", "BoltzTraP2, band interpolation and Boltzmann transport (20 atoms, 8 bands, 306 irreducible k-points): 4 s on 4 vCPUs (AMD EPYC).", "Together these used 4.2 vCPU-hours."]}}